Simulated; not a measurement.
{"formula": "LaMn2P2", "space_group": "I4/mmm", "property": "Bader charges", "method": {"name": "r²SCAN, with Bader's analysis of the density", "program": "our DFT code", "known_error": "In our tests on over 100 crystals, our DFT code's and VASP's mean charges of an element differed by 0.01 e in the median, and by about 0.3 e at most, in perchlorates, where our DFT code's match a calculation with all the electrons."}, "notes": ["A Bader charge is not an oxidation state: in a salt it's usually smaller, and in an alloy it also counts how the atoms share the space.", "Our own script averages the atoms' charges, and gives any maximum of the density on a bond between two like atoms of a non-metal or metalloid to those atoms.", "Electrons between the atoms, as in an electride, count as an atom's unless the density has a maximum there.", "The remaining notes are on the crystal's structure and ground state.", "r²SCAN can give a metal moments that are too large, or that the real one lacks, and can choose the wrong order.", "r²SCAN's large moments on Mn made several metals' volumes over 5% too large in our tests."], "values": {"mean_charges_e": {"La": 1.52, "Mn": 0.73, "P": -1.49}, "mean_basin_volumes_Å3": {"La": 22.6, "Mn": 12.1, "P": 22.9}}, "structure": {"cell": {"a": 3.888, "c": 12.269}, "sites": [["La", "2a", 0, 0, 0], ["Mn", "4d", 0, 0.5, 0.25], ["P", "4e", 0, 0, 0.366]], "relaxed_in": "r²SCAN", "starting_structure": "a calculated one, made by putting other elements into a structure from the Materials Project or the Crystallography Open Database and relaxing it with the learned potential PET-OMat"}, "ground_state": {"method": "r²SCAN", "program": "our DFT code", "energy_above_hull_meV_per_atom": 9, "magnetic_order": "antiferromagnetic"}, "run_times": {"this_property": ["Our DFT code, r²SCAN single point with Bader charges (10 atoms, 486 k-points, spin-polarised): 15 s on 16 vCPUs (AMD EPYC)."]}}